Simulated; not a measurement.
{"step": "Rh(MeCp)(chd)* + H* → Rh(chd)* + MeCpH*", "covered_by": "H*, 16 in the cell, or 10.2 a nm²", "abbreviations": {"MeCpH": "1-methylcyclopentadiene, C6H8", "MeCp": "methylcyclopentadienyl, C6H7", "chd": "1,3-cyclohexadiene, C6H8"}, "face": "Rh(111)", "about": "Part of a network of reactions for the thermal atomic layer deposition of Rh on itself. The slab was cut from the crystal at rev-vdW-DF2's lattice (a = 3.811 Å), and is 6.6 Å thick, with its lowest 50% of atoms held. In rev-vdW-DF2's tests of this slab with Cl, CO and an adatom, a finer k-mesh than the energies' moved an energy of adsorption by up to 0.01 eV (0.6%), a wider cell (where the site was the same) by 0.04 eV (2.1%), and more held layers by 0.06 eV (3.0%), where the percentages are of those energies' mean size. The clean slab has no moment in rev-vdW-DF2, but r²SCAN+rVV10 has a magnetic state that is 3 meV an atom lower, which isn't used.", "method": "Plane-wave PAW DFT in our DFT code. rev-vdW-DF2 made the structures and vibrations, from starts that learned potentials proposed, and r²SCAN+rVV10, optB88-vdW and RPBE are single points on those structures. optB88-vdW is close kin to rev-vdW-DF2, so their agreement shows little. RPBE has no dispersion, so it binds large fragments too weakly, to the slab and to each other. A star marks what is adsorbed. Energies are electronic, with no zero-point energy unless they say so. PET-MAD ran with D3 dispersion. The slab is Rh100, with its lowest 50 atoms held, in a cell of 1.57 nm² by 27.5 Å, with a dipole correction. Its k-mesh is 2×2 shifted for structures and 3×3 for energies, which are extrapolated from a Gaussian smearing of 0.2 eV. Each energy had a search for lower electronic states. rev-vdW-DF2's also tested for a magnet, and the other methods have spin only where it found one. In a bond or a structure the slab's atoms are marked (s) and the layer's (l), and z is from the slab's highest atom under the layer alone. Atoms count as bonded within 1.22 times the sum of their covalent radii plus 0.1 Å, and hollows of different stacking aren't told apart. Wavenumbers are with the slab held still, so by the reduced mass the stretch of a bond to one of its atoms is too low, by up to about half where that atom is much the lighter. The layer is held still too, so the stretch of a heavy atom's bond to one of its light atoms can be several times too low. The layer's copies are spectators, and whatever the equation names is added to them. Every structure has that same count, which stay whole on the slab but are arranged anew, and its energy is taken against the layer alone, as its own search arranged it, which needn't be the lowest way. What is added can squeeze the spectators into the rest of a small cell, which can cost more than on a wide face at this coverage. Only a metal atom that is added, bare or in a complex, may bond to spectators, and not if one of its ligands is their like. Any other bond to one counts as another species, and so as another step. Whether such a layer would form, or last at a process's temperature, isn't tested here. Each reactant and product is at its lowest found, in a cell of its own with the whole layer. But Rh(MeCp)(chd)* was sought by landing the free molecule, so a lower form may lie behind a barrier. A path may pass through such a form, and the values still count from the given one.", "the_layer_alone_in_rev-vdW-DF2": {"copies_by_their_bonds": {"H to 3 Rh": 16}}, "search": "The learned potential PET-MAD began 64 scans, and refined the lowest. DFT tried 4 of its lowest paths, and a lower one may exist. Moves between sites, of the spectators too, are taken to be faster than the step.", "known_errors": ["Against 15 barriers of small molecules on Ru, Rh, Ir and NiAl, derived from measurements (three are those of functionals that match molecular beams, one of them RPBE), the mean absolute error was 0.41 eV (46% of the mean size) in rev-vdW-DF2, 0.50 (55%) in r²SCAN+rVV10, 0.35 (39%) in optB88-vdW and 0.16 (18%) in RPBE. On average rev-vdW-DF2 put the 7 from the gas 0.56 eV (77%) too low, the 5 splittings on the surface 0.29 eV (31%) too low and the 3 recombinations 0.28 eV (22%) too high. In rev-vdW-DF2, 29 differences between them of over 0.2 eV (0.87 on average) were 58% off, and 86% had the right sign. So rev-vdW-DF2 missed our pass mark (0.2 eV and 25%, with differences under 50% off and 85% right in sign). RPBE met it. Trends between faces are barely tested. No measured case had a halogen, a precursor or a large ligand, or was on Mo or a silicide.", "In all 26 whole reactions that were checked against tabulated enthalpies (of metal halides, carbonyls and RuO₄), all four methods put the way from the gaseous precursor to the film too far uphill, by a mean 1.6 to 1.9 eV a molecule (47% to 57% of the mean size). Their spread doesn't show this error, and how it's shared among the steps is unknown.", "That check is of clean faces. Among spectators only two values were checked, water's binding among O on Ru and CO's barrier to burning among O on Rh (with 0.44 of a layer, against the measured 0.5), and the mean absolute error was 0.18 eV (20% of the mean size) in rev-vdW-DF2, 0.33 (37%) in r²SCAN+rVV10, 0.18 (21%) in optB88-vdW and 0.27 (30%) in RPBE. These are too few for a pass.", "A lower arrangement may exist. A fragment that is no step's reactant has seldom had such a start.", "Of 161 random states and tops on covered faces, a search twice as long from another seed found one lower by over 0.1 eV for 29 (18%), by 1.12 eV at most, and only a higher one for 25. It found one for 1 of the 2 that had none.", "In 14 random cases with no spin in the narrower cells, VASP's r²SCAN+rVV10 gave the saddles' heights over their two ends within 0.008 eV of this program's on average (1.0% of their mean size), and 0.04 eV at worst."], "outcome": "On the lowest proposed path DFT couldn't converge this step's saddle, so the barrier is only an estimate, which may be too high or too low. The top is no stationary point: DFT relaxed it with its reacting coordinates held where PET-MAD's path was highest, and with springs on any other bond within the adsorbate that was about to part. Its distances from the slab were held too, as a first relaxation slid away from that point or was otherwise unsound. ", "top_above_the_reactants_eV": {"clean": {"r²SCAN+rVV10": 0.99, "optB88-vdW": 0.83, "RPBE": 0.95}}, "in_rev-vdW-DF2": {"apart": {"Rh(MeCp)(chd)*": "C to 1 Rh (×2)", "H*": "H to 3 Rh"}, "at_the_top": {"bonds_to_the_slab_Å": {"C7–Rh(s)": [2.25], "C11–Rh(s)": [2.28], "H29–Rh(s)": [1.78, 1.83, 1.84]}, "own_bonds_Å": {"C2–C6": 1.49, "C6–C7": 1.46, "Rh1–C9": 2.28, "C7–C9": 1.45, "Rh1–C11": 2.2, "C9–C11": 1.46, "Rh1–C13": 2.27, "C6–C13": 1.43, "C11–C13": 1.46, "Rh1–C15": 2.13, "Rh1–C17": 2.12, "C15–C17": 1.44, "Rh1–C19": 2.14, "C17–C19": 1.43, "C19–C21": 1.51, "C21–C24": 1.54, "Rh1–C27": 2.17, "C15–C27": 1.42, "C24–C27": 1.51}, "bader_charge_e": 0.12, "bader_charges_e": {"Rh1": 0.42, "C2": 0.03, "C6": -0.06, "C7": -0.09, "C9": -0.14, "C11": -0.18, "C13": -0.12, "C15": -0.09, "C17": -0.09, "C19": -0.06, "C21": 0.06, "C24": 0.06, "C27": -0.06}, "work_function_eV": {"the_layer_alone": 5.46, "with_it": 3.93}, "wavenumbers_cm-1": "8i 31 49 56 62 77 80 104 112 124 151 180 226 242 273 316 342 358 368 429 486 510 519 558 580 602 704 725 774 784 788 799 809 816 826 836 846 868 885 894 914 943 963 974 977 987 993 1001 1009 1050 1103 1127 1166 1168 1195 1221 1252 1273 1284 1293 1303 1311 1324 1354 1389 1391 1404 1408 1414 1433 1446 1449 2825 2901 2916 2948 2960 2979 3025 3039 3044 3047 3047 3076 3078 3091 3126", "to_the_nearest_spectators_Å": ["H10–H(l) 2.24", "H5–H(l) 2.51", "H14–H(l) 2.70"], "structure_Å": "Rh1 0.00 0.00 4.35; C2 -3.29 0.66 3.04; H3 -3.28 1.22 3.99; H4 -3.86 1.28 2.31; H5 -3.84 -0.28 3.18; C6 -1.89 0.41 2.57; C7 -0.94 1.48 2.25; H8 -1.11 2.50 2.60; C9 0.37 0.87 2.28; H10 1.32 1.42 2.25; C11 0.21 -0.57 2.24; H12 1.02 -1.31 2.30; C13 -1.18 -0.82 2.60; H14 -1.63 -1.81 2.73; C15 -0.23 -0.33 6.44; H16 -1.18 -0.13 6.93; C17 0.72 0.73 6.20; H18 0.50 1.76 6.50; C19 1.84 0.36 5.39; H20 2.46 1.18 5.01; C21 2.53 -0.96 5.61; H22 3.19 -1.17 4.76; H23 3.19 -0.88 6.49; C24 1.50 -2.10 5.79; H25 1.59 -2.83 4.97; H26 1.70 -2.67 6.72; C27 0.09 -1.57 5.83; H28 -0.70 -2.33 5.80; H29 -2.42 2.53 0.89; Rh(s) -1.01 1.72 0.02; Rh(s) 0.34 -0.65 -0.04; Rh(s) -3.74 1.70 -0.07; Rh(s) -2.36 4.05 -0.05; H(l) 3.05 0.90 0.92; H(l) -3.71 -1.39 0.94; H(l) -2.34 -3.72 0.95"}}, "notes": ["Some of the clean face's values are from a cell of another width.", "On the clean face, the saddle's mode hardly changes the reacting Rh–C or C–H distance, so it's mainly another motion, such as a turn, a slide or an approach to the slab."], "doubts": ["Some of these results are doubtful; see the notes after them."], "notes_on_the_results": {"doubts": ["On the clean face, past the top the new bond has formed, but the products are still joined. DFT didn't follow the rest of the way, so the barrier may be too low."]}, "run_times": ["a search for a fragment's layers with the learned potential PET-MAD (137 atoms): 1,607 s on 16 vCPUs (AMD EPYC).", "anneals by molecular dynamics, and relaxations with a learned potential, and not DFT (116 atoms): 69 s on one shared H100.", "relaxations with a learned potential, and not DFT (116 atoms): 1 s on one shared H100.", "rev-vdW-DF2 relaxation of a slab in our DFT code, 4 runs (116 atoms): 57 to 90 s each on 16 vCPUs (AMD EPYC).", "rev-vdW-DF2 single point on a slab in our DFT code, with a search for lower electronic states, 4 runs (116 to 145 atoms): 74 to 1,194 s each on 16 vCPUs (AMD EPYC).", "a search for a fragment's poses with the learned potential PET-MAD (128 atoms): 1,132 s on 16 vCPUs (AMD EPYC).", "a search for a step's saddles with the learned potential PET-MAD, 2 runs (129 to 145 atoms): 7,421 to 9,589 s each on 16 vCPUs (AMD EPYC, Intel Xeon).", "a search for a fragment's poses among spectators with the learned potential PET-MAD (144 atoms): 492 s on 16 vCPUs (AMD EPYC).", "rev-vdW-DF2 search for a saddle and its ends in our DFT code, with the learned potential PET-MAD choosing the steps (145 atoms): 10,318 s on 16 vCPUs (AMD EPYC).", "r²SCAN+rVV10 single point on a slab in our DFT code, with a search for lower electronic states, 2 runs (116 to 145 atoms): 474 to 533 s each on 16 vCPUs (AMD EPYC).", "optB88-vdW single point on a slab in our DFT code, with a search for lower electronic states, 2 runs (116 to 145 atoms): 119 to 135 s each on 16 vCPUs (AMD EPYC).", "RPBE single point on a slab in our DFT code, with a search for lower electronic states, 2 runs (116 to 145 atoms): 99 to 121 s each on 16 vCPUs (AMD EPYC).", "rev-vdW-DF2 relaxation of a held top in our DFT code, with the learned potential PET-MAD choosing the steps (145 atoms): 251 s on 16 vCPUs (AMD EPYC).", "rev-vdW-DF2 force constants of an adsorbate by finite differences in our DFT code, 5 runs (145 atoms): 1,396 to 3,660 s each on 16 vCPUs (AMD EPYC, Intel Xeon)."]}